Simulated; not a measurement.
{"formula": "ZnS", "space_group": "P6_3mc", "property": "point defect", "of": {"defect": "F on S's site", "site": ["S", "2b", "1/3", "2/3", 0.2916]}, "method": {"name": "HSE06 supercell at one k-point, with the atoms relaxed from where r²SCAN left them after a search in PBEsol, and corrected for its size, with r²SCAN's changes of energy in a larger supercell of 192 atoms", "program": "VASP 6.6.1, with our DFT code for the band gap and the permittivities, and pydefect 0.10.1 for the correction", "known_error": "Twenty donors' levels were 0.13 eV from measured ones on average, but the eight deeper than 0.1 eV were 0.3 off and the worst 1.2; those tests had no larger supercell and no relaxation in the hybrid."}, "notes": ["Only the nearest neighbours are listed, so longer bonds may be left out. An element's sites are numbered in the order in which the structure lists them.", "The remaining notes are on the crystal's structure and ground state.", "The gap in r²SCAN is typically 20 to 30% too narrow, by our tests."], "caution": "Some of these results are doubtful; see the notes after them.", "values": {"host_band_gap_eV": 3.39, "stable_charges": [1, -1], "transition_levels": [{"charges": "+1/-1", "above_valence_band_eV": 2.62, "below_conduction_band_eV": 0.77}]}, "structure": {"cell": {"a": 3.81, "c": 18.689}, "sites": [["Zn", "2a", 0, 0, 0], ["Zn", "2b", "1/3", "2/3", 0.1668], ["Zn", "2b", "1/3", "2/3", 0.8332], ["S", "2a", 0, 0, 0.1251], ["S", "2b", "1/3", "2/3", 0.2916], ["S", "2b", "1/3", "2/3", 0.9581]], "relaxed_in": "r²SCAN", "starting_structure": "a calculated one from the Materials Project"}, "ground_state": {"method": "r²SCAN", "program": "our DFT code", "energy_above_hull_meV_per_atom": 0, "magnetic_order": "none"}, "notes_on_the_results": {"notes": ["Charges from +1 to −1 were calculated, in a supercell of 84 atoms whose images lie 10.1 Å apart. There, at one mean-value k-point, away from Γ, VASP relaxed 42 defect structures with PBEsol, and then, with r²SCAN, the best at each charge that the defect held. A relaxation stops, often at its first step in the second functional, once it is predicted to gain under 4 meV more in the first or 8 meV in the second, and that gain is counted. One that runs out of steps may have up to 50 meV left. The size correction (after Kumagai and Oba) uses a static permittivity of 8.4 to 8.6 by axis. Each of three sites of S had its own search through the charges. The numbers here are for the site S2, on which the defect costs least in r²SCAN, to within 0.05 eV, at a charge of −1.", "VASP then relaxed the perfect cell and four of the defect's structures in HSE06, on the same lattice. The perfect cell's atoms moved by up to 0.01 Å, which gained 0.00 eV, and the defect's structures were given the same moves beforehand. The valence-band top is the perfect cell's highest level, moved by r²SCAN's step from its k-point to the true top, and the gap of 3.4 eV is HSE06's by our DFT code.", "With r²SCAN, VASP also relaxed the states that are stable or nearly so in a larger supercell, of 192 atoms whose images lie 15.2 Å apart, and corrected them likewise. That changed their energies by −0.02 eV at +1, −0.01 eV at 0 and +0.01 eV at −1. HSE06 wasn't run in that cell, and its energies at those charges are given the same changes.", "As the Fermi level rises through the gap, the defect's charge goes from +1 to −1. (+1/−1) lies 2.62 eV above the valence-band top and 0.77 eV below the conduction-band bottom. It takes more than one electron at once (negative U), and there the charge 0 lies 0.31 eV higher.", "Counting from the valence-band top, the study from r²SCAN's energies, in the same gap, has (+1/−1) at 2.53 eV.", "At a charge of +1, it has 3 Zn at 2.19 to 2.22 Å, where S had 4 Zn at 2.33 Å (of which 1 Zn is now 3.28 Å away), and lies 0.4 Å off the site. At a charge of −1, it has 2 Zn at 1.97 Å, where S had 4 Zn at 2.33 Å (of which 2 Zn are now 2.71 to 2.91 Å away), and lies 1.2 Å off the site, and 2 Zn atoms have moved 0.6 to 0.7 Å towards the defect's site.", "The defect's own relaxation in HSE06 gained 0.01 eV at +1, 0.02 eV at 0 and 0.02 eV at −1.", "The following capture's numbers are only for information, and aren't settled, since one of its two states isn't counted as stable. At a charge of −1 the defect can capture a hole from the valence-band top, which frees 2.31 eV. The atoms then move, by 5.5 amu^½ Å in mass-weighted distance, and give 0.95 eV to phonons, so the emission peaks at 1.36 eV. Of that relaxation, 0.09 eV is the correction for the cell's size, mostly for the ions' polarisation beyond it. The motion and its forces are only those within the cell. By the forces that set off that motion, the phonons' mean energy is 26 meV, and so the Huang–Rhys factor is 36. That makes the band 0.37 eV wide at half its height in the cold, and 0.54 eV at 300 K. The two states' parabolas cross 0.48 eV up, which is the classical barrier to capture without light. Any error in HSE06's gap passes into these energies. This capture is at the level (0/−1), 2.31 eV above the valence-band top and 1.09 eV below the conduction-band bottom. That isn't among the levels above, since the state at a charge of 0 misses being stable by 0.31 eV where it comes nearest. In that state, with one unpaired electron and 49% of the atoms' spin on two Zn, it has 3 Zn at 2.06 to 2.46 Å, where S had 4 Zn at 2.33 Å (of which 1 Zn is now 2.67 Å away), and lies 0.6 Å off the site.", "The levels on the other sites are only for information, and are from r²SCAN's energies in the first supercell, counted from HSE06's valence-band top. On S1 it costs 0.02 eV less in mid-gap, and has (+1/−1) at 2.55 eV. On S3 it costs 0.01 eV more in mid-gap, and has (+1/−1) at 2.49 eV.", "HSE06 often makes so wide a gap too narrow, by a few tenths of an eV or, in the widest, by over 2 eV, so levels may lie further from one edge or both than is given, and one just inside the true gap may be missed.", "Another form of this crystal is 1 meV per atom lower, so this one may be unstable to a distortion that this supercell can't hold."]}, "run_times": {"this_property": ["Our DFT code, r²SCAN single point (12 atoms, 72 k-points): 22 s on 4 vCPUs (Intel Xeon).", "Our DFT code, HSE06 single point (12 atoms, 72 k-points): 31 s on 16 vCPUs (AMD EPYC).", "Our DFT code, r²SCAN single point with band energies (12 atoms, 128 k-points, bands at 4 k-points): 31 s on 4 vCPUs (Intel Xeon).", "Our DFT code, r²SCAN DFPT Γ-point phonons, permittivity and Born charges with their ground state (12 atoms, 98 k-points, further k-points of its own for the field's response): 44 s on 16 vCPUs (AMD EPYC).", "pydefect, finite-size charge corrections, 72 runs: 2 to 6 s each on 4 vCPUs, summing to 3.5 min.", "Its runs, timed or not, include those on the perfect crystal, and the semilocal search for the defect's structures."]}}